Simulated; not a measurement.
{"formula": "SrY2O4", "space_group": "Pnma", "property": "point defect", "of": {"defect": "Y vacancy", "site": ["Y", "4c", 0.0769, 0.25, 0.3879]}, "method": {"name": "HSE06 supercell at one k-point, with the atoms relaxed from where r²SCAN left them after a search in PBEsol, and corrected for its size, with r²SCAN's changes of energy in a larger supercell of 168 atoms", "program": "VASP 6.6.1, with our DFT code for the band gap and the permittivities, and pydefect 0.10.1 for the correction", "known_error": "This sort of defect wasn't checked systematically, but donors' levels deeper than 0.1 eV were 0.3 eV from measured ones on average, and anion vacancies' 0.5 eV; it binds localised holes less deeply than our study in r²SCAN, by up to 2 eV in the widest gaps; those tests had no larger supercell and no relaxation in the hybrid."}, "notes": ["At a charge of −1 or above, the vacancy's holes can bond the anions around it in many ways. So further starting structures brought those anions together, or moved one towards the empty site. The most promising new structures, if any, were also relaxed in r²SCAN, and count where it finds them clearly lower. A still lower one isn't ruled out.", "Only the nearest neighbours are listed, so longer bonds may be left out. An element's sites are numbered in the order in which the structure lists them.", "The remaining notes are on the crystal's structure and ground state.", "The gap in r²SCAN is typically 20 to 30% too narrow, by our tests."], "caution": "Some of these results are doubtful; see the notes after them.", "values": {"host_band_gap_eV": 5.34, "stable_charges": [1, -2, -3], "further_charges_may_be_stable": true, "transition_levels": [{"charges": "+1/-2", "above_valence_band_eV": 1.07, "below_conduction_band_eV": 4.27}, {"charges": "-2/-3", "above_valence_band_eV": 1.52, "below_conduction_band_eV": 3.82}]}, "structure": {"cell": {"a": 10.072, "b": 3.409, "c": 11.92}, "sites": [["Sr", "4c", 0.2472, 0.25, 0.1496], ["Y", "4c", 0.0769, 0.25, 0.3879], ["Y", "4c", 0.0771, 0.25, 0.8895], ["O", "4c", 0.075, 0.25, 0.5773], ["O", "4c", 0.2886, 0.25, 0.8249], ["O", "4c", 0.3742, 0.25, 0.5199], ["O", "4c", 0.4853, 0.25, 0.2839]], "relaxed_in": "r²SCAN", "starting_structure": "a measured one from the Crystallography Open Database"}, "ground_state": {"method": "r²SCAN", "program": "our DFT code", "energy_above_hull_meV_per_atom": 0, "magnetic_order": "none"}, "notes_on_the_results": {"notes": ["Charges from +1 to −3 were calculated, in a supercell of 84 atoms whose images lie 10.1 Å apart. There, at one mean-value k-point, away from Γ, VASP relaxed 103 defect structures with PBEsol, and then, with r²SCAN, the best at each charge that the defect held. A relaxation stops, often at its first step in the second functional, once it is predicted to gain under 4 meV more in the first or 8 meV in the second, and that gain is counted. One that runs out of steps may have up to 50 meV left. The size correction (after Kumagai and Oba) uses a static permittivity of 17 to 22 by axis. Each of two sites of Y had its own search through the charges. The numbers here are for the site Y1, on which the defect costs least in r²SCAN, to within 0.1 eV, in mid-gap.", "VASP then relaxed the perfect cell and six of the defect's structures in HSE06, on the same lattice. The perfect cell's atoms moved by up to 0.02 Å, which gained 0.03 eV, and the defect's structures were given the same moves beforehand. The valence-band top is the perfect cell's highest level, moved by r²SCAN's step from its k-point to the true top. The gap of 5.34 eV is HSE06's by our DFT code on r²SCAN's structure, plus the 0.03 eV by which relaxing widened it at the cell's k-point.", "A hybrid can put a charge's structures and spins in another order than r²SCAN does, and tends to favour bonds between anions. So any other one that r²SCAN had relaxed was to be repeated too, if by r²SCAN's differences of energy it would come within 0.5 eV of being stable in HSE06, or within 0.8 eV where it has more such bonds than r²SCAN's choice. None came so near. These states were compared only in the first supercell.", "With r²SCAN, VASP also relaxed the states that are stable or nearly so in a larger supercell, of 168 atoms whose images lie 14.4 Å apart, and corrected them likewise. That changed their energies by +0.03 eV at +1, 0.00 eV at −1, −0.13 eV at −2 and −0.19 eV at −3. HSE06 wasn't run in that cell, and its energies at those charges are given the same changes.", "As the Fermi level rises through the gap, the defect's charge goes from +1 to −2, then −3. (+1/−2) lies 1.07 eV above the valence-band top and 4.27 eV below the conduction-band bottom. It takes more than one electron at once, but a charge between may be stable, so a negative U isn't shown. (−2/−3) lies 1.52 eV above the valence-band top and 3.82 eV below the conduction-band bottom.", "At a charge of −3, its 6 nearest O (at first 2.24 to 2.32 Å away) move about 0.3 Å outwards. At a charge of −2, with one unpaired electron and 78% of the atoms' spin on one O, its 6 nearest O (at first 2.24 to 2.32 Å away) move about 0.25 Å outwards. At a charge of +1, one O atom nearby moves 2.1 Å, into the empty site, and then has 2 O at 1.46 Å.", "At a charge of −1 it can rearrange, but the best such structure that was found misses being stable by 0.00 eV where it comes nearest: one O atom nearby moves 1.0 Å towards the site, and then has 1 O at 1.51 Å.", "The defect's own relaxation in HSE06 gained 0.08 eV at +1, 0.48 eV at 0, 0.04 eV at −1, 0.02 eV at −2 and 0.02 eV at −3.", "The levels on the other site are only for information, and are from r²SCAN's energies in the first supercell, counted from HSE06's valence-band top. On Y2 it costs 0.98 eV more in mid-gap, and has (+3/+1) unsettled at 0.31 eV; (+1/−2) unsettled at 1.23 eV; (−2/−3) at 1.99 eV. So a lower state on another site may have been missed.", "The study in r²SCAN has these doubts, which the hybrid hasn't tested. With the Fermi level at the conduction-band bottom, Sr on Y's site and a distant vacancy of Sr together cost 1.0 eV less, so there this vacancy may turn into such a pair.", "HSE06 often makes so wide a gap too narrow, by a few tenths of an eV or, in the widest, by over 2 eV, so levels may lie further from one edge or both than is given, and one just inside the true gap may be missed.", "Separate calculations, on this crystal or similar ones, suggest that, at a charge of −1 or −3, the vacancy may have a lower structure than this search found, in which an atom of another element has left its own site for the empty one. So the values that this is estimated to change most aren't given, and others may be off by some tenths of an eV. The other values and notes are for the structures that were found, which may persist behind a barrier that wasn't calculated."]}, "run_times": {"this_property": ["Our DFT code, r²SCAN single point (28 atoms, 24 k-points): 5 s on 16 vCPUs (AMD EPYC).", "Our DFT code, HSE06 single point with band energies (28 atoms, 12 k-points, bands at 5 k-points): 2.6 min on 16 vCPUs (AMD EPYC).", "Our DFT code, r²SCAN single point with band energies (28 atoms, 48 k-points, bands at 4 k-points): 25 s on 4 vCPUs (Intel Xeon 6975P-C).", "Our DFT code, r²SCAN DFPT Γ-point phonons, permittivity and Born charges with their ground state (28 atoms, 24 k-points, further k-points of its own for the field's response): 80 s on 16 vCPUs (AMD EPYC).", "pydefect, finite-size charge corrections, 133 runs: 2 to 8 s each on 4 vCPUs, summing to 5.4 min.", "Its runs, timed or not, include those on the perfect crystal, and the semilocal search for the defect's structures."]}}